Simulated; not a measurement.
{"formula": "MnAuGa", "space_group": "P-6m2", "property": "plasma frequency and Fermi velocity", "method": {"name": "r²SCAN", "program": "The DFT code and BoltzTraP2 26.3.1", "known_error": "In our tests on 28 metals, its plasma frequencies missed the measured ones by 13% in the median and were mostly too high, most of all in the magnets Fe and FeSn, at 1.7 and 2.6 times the measured."}, "notes": ["BoltzTraP2 interpolated the bands from 546 irreducible k-points. The sums over the Fermi surface are at 300 K, without spin–orbit coupling. The plasma frequency is Drude's, unscreened. All electrons are taken to have one mean free path λ, which isn't calculated. Correlations that make electrons heavier are left out.", "These are the figures of the magnetic order that is given, and can change much with that order.", "The remaining notes are on the crystal's structure and ground state.", "r²SCAN can give a metal moments that are too large, or that the real one lacks, and can choose the wrong order.", "r²SCAN's large moments on Mn made several metals' volumes over 5% too large in our tests."], "structure": {"cell": {"a": 4.372, "c": 2.993}, "sites": [["Mn", "1a", 0, 0, 0], ["Au", "1d", "1/3", "2/3", 0.5], ["Ga", "1f", "2/3", "1/3", 0.5]], "relaxed_in": "r²SCAN", "starting_structure": "a calculated one from the Alexandria database"}, "values": {"plasma_frequency_eV": 4.55, "rms_fermi_velocity_1e5_m_per_s": 6.07, "resistivity_times_mean_free_path_1e-16_ohm_m2": 16.0, "lowest_plasma_frequency_eV": 3.96, "highest_plasma_frequency_eV": 4.82, "resistivity_times_mean_free_path_along_best_axis_1e-16_ohm_m2": 15.4, "resistivity_times_mean_free_path_along_worst_axis_1e-16_ohm_m2": 17.3}, "ground_state": {"method": "r²SCAN", "program": "dft", "energy_above_hull_meV_per_atom": 41, "magnetic_order": "antiferromagnetic"}, "notes_on_the_results": {"notes": ["The plasma frequency is 4.82 eV in the ab plane and 3.96 along c, with a root mean square of 4.55. On their own k-mesh, these sums have 0.36 states per eV and atom at the Fermi level.", "The resistivity times λ is 15.4 × 10⁻¹⁶ Ω m² in the ab plane and 17.3 along c, with a harmonic mean of 16.0."]}, "run_times": {"this_property": ["r²SCAN single point with band energies, 8 runs (12 atoms, 1,536 k-points, spin-polarised): from 54 s to 2.2 min (both of those: bands at 320 k-points) on 16 vCPUs, summing to 12 min.", "BoltzTraP2, band interpolation and Boltzmann transport, 4 runs (12 atoms, 18 bands): from 12 s (48 irreducible k-points) to 19 s (546 irreducible k-points) on 4 vCPUs (AMD EPYC), summing to 63 s.", "Together these used 3.2 vCPU-hours."]}}